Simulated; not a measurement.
{"formula": "CoBr2", "space_group": "P-3m1", "property": "the electronic and static permittivities, Born charges and optical vibrations at Γ", "method": {"name": "the dielectric response, starting from the crystal as relaxed in r²SCAN", "program": "our DFT code", "run_in": "PBEsol+U", "as_run": ["Perturbation theory here doesn't take r²SCAN with spin, so the crystal was relaxed again in PBEsol+U, with a U of 3.32 eV on Co. Its cell is then 1.8% smaller, and its gap on the k-mesh is 1.90 eV."], "in_general": "Perturbation theory gives the electronic permittivity and Born charges, without dispersion corrections. Where it can't take the ground state's functional, the crystal is relaxed in another. Harmonic vibrations give the ions' part. Against measurements, r²SCAN's electronic permittivity was typically 5% off (HSE06's 2%), at worst 31% high or 66% low, and the top frequency 3%. Across 120 crystals, r²SCAN's static permittivity was typically 4% off below 20, and 21% above. Our DFT code gives the electrons' response and force constants. A repeat uses VASP. Our own scripts take slopes where VASP gives only forces or Berry phases, impose symmetry and sum rules, find the modes, and apply Gonze and Lee's formulas.", "caveats": ["In our tests on other crystals, without a U, PBEsol's electronic permittivity was typically 10% above measurement, and more at narrow gaps."]}, "notes": ["Our DFT code calculated the response to a field and the vibrations at Γ by perturbation theory in PBEsol+U, for the relaxed crystal, in its magnetic order."], "values": {"electronic_permittivity": 4.5, "static_permittivity": 6.4, "refractive_index": 2.122, "birefringence": 0.346, "lowest_optical_vibration_at_Γ_in_cm⁻¹": 100, "highest_vibration_at_Γ_without_the_longitudinal_shift_in_cm⁻¹": 201, "highest_vibration_at_Γ_with_the_longitudinal_shift_in_cm⁻¹": 219}, "structure": {"cell": {"a": 3.746, "c": 6.346}, "sites": [["Co", "1a", 0, 0, 0], ["Br", "2d", "1/3", "2/3", 0.2244]], "relaxed_in": "r²SCAN", "starting_structure": "a calculated one from the Materials Project"}, "notes_on_the_results": {"notes": ["Perturbation theory here doesn't take r²SCAN with spin, so the crystal was relaxed again in PBEsol+U, with a U of 3.32 eV on Co. Its cell is then 1.8% smaller, and its gap on the k-mesh is 1.90 eV. In our tests on other crystals, without a U, PBEsol's electronic permittivity was typically 10% above measurement, and more at narrow gaps.", "Electronic permittivity ε∞, with the ions held: 4.98 in the plane of a and b and 3.55 along c, with a mean of 4.50. Well below the gap and above the vibrations, the mean gives a refractive index of 2.122, and the birefringence is 0.346, with the lower index for a field along c.", "Born charges in e, as means over directions: Co +1.90 (principal values +1.06, +2.32 and +2.32), Br −0.95 (principal values −1.16, −1.16 and −0.53).", "Static permittivity, with the ions free and the cell held: 7.54 in the plane of a and b and 3.97 along c, with a mean of 6.35. Of the 1.85 that the ions add to the mean, 1.71 comes from the vibration at 178 cm⁻¹ (kinetic energy 73% Co and 27% Br). The polar vibrations' mean frequency, weighted by what each adds and taken over inverse squares, is 180 cm⁻¹.", "Optical vibrations at Γ, without the longitudinal shift, in cm⁻¹: 100 (×2), 154, 178* (×2), 201*. Those marked * are infrared-active. The lowest one's kinetic energy is 100% Br, and the highest one's 73% Co and 27% Br. With the field that a long polar wave brings, the highest frequency in any direction is 219 cm⁻¹."]}, "run_times": {"this_calculation": ["Our DFT code, PBEsol+U single point, 4 runs (6 atoms, spin-polarised): from 3 s (36 k-points, light settings) to 11 s (72 k-points) on 4 vCPUs (Intel Xeon), summing to 24 s.", "Our DFT code, PBEsol+U search for the lowest filling of the orbitals, 2 runs (6 atoms, 36 k-points, spin-polarised, light settings): 3 to 9 s each on 4 vCPUs (Intel Xeon).", "Our DFT code, PBEsol+U relaxation, 2 runs (6 atoms, spin-polarised): 20 s (72 k-points, 7 steps) and 59 s (300 k-points, 4 steps) on 4 vCPUs (Intel Xeon).", "Our DFT code, PBEsol+U single point with band energies, 2 runs (6 atoms, 300 k-points, spin-polarised): 15 s (bands at 62 k-points) and 24 s (bands at 17 k-points) on 4 vCPUs (Intel Xeon).", "Our DFT code, PBEsol+U DFPT Γ-point phonons, permittivity and Born charges with their ground state (6 atoms, 144 k-points, 192-point k-mesh for the field's response in a reduced basis, spin-polarised): 5.2 min on 16 vCPUs (Intel Xeon).", "Together these used 93 vCPU-minutes."]}}